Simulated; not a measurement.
{"material": "amorphous Ta₅₀Zr₅₀ oxide", "family": "amorphous high-κ oxides", "design": {"base": "Zr", "second": "Ta", "second_percent": 50, "third": null, "third_percent": 0, "fourth": null, "fourth_percent": 0, "nitrogen": 0}, "nominal_atomic_percent": {"O": 69.23, "Ta": 15.38, "Zr": 15.38}, "method": "One cell of this glass, which learned potentials quenched from the melt and DFT then relaxed. One cell's values scatter about the glass's. Springs kept the hot anions from pairing. So fast a quench leaves more disorder than a real glass has, and the composition may really crystallise or unmix. VASP then calculated the cells in r²SCAN+rVV10 at one k-point, without spin. A cell counts as relaxed if no force is over 0.15 eV/Å. A learned potential proposes how the ions follow a strain or a field, and directions in which it slides are pinned. That can leave one cell's modulus a fifth too high. The moduli are Voigt's averages, an upper bound. Neighbours are counted within 1.32 times the cation's usual distance to its three nearest anions, and their means are over the cations. The mean bond length averages each kind of bond's median. The formation energy is from the elements' crystals and molecules, whose runs had their own cutoff and k-meshes, with no correction. The electrons' responses are plain r²SCAN's. The spectrum is of independent electrons on a finer mesh, with the empty bands raised by HSE06's shift. Tauc's line is fitted where α is 30,000 to 200,000 per cm, and no gap is given where it ends well below the cells' lowest transitions. The index is at 633 nm, from ε∞ in a finite field, with that spectrum's dispersion.", "check_against_measurements": {"summary": "Against measurements on dense films and bulk glasses of oxides and oxynitrides, this method's mean error, and its root-mean-square error in a change, were: density 1% low and 5% (45 cases); Young's modulus 18% low and 21% (29 cases); index 1% high and 3% (34 cases); dielectric constant κ 3% low and 37% (76 cases); Tauc gap 13% low and 23% (31 cases, and 1 with no value). Over amorphous materials of all sorts, they were 1% high and 2% for 50 bond lengths, and 1% high and 13% for 53 coordination numbers. No formation energy or thermal conductivity was compared.", "properties": {"density": {"bar": "met", "least_change_taken_as_resolved": "12%"}, "Young's modulus": {"bar": "missed, with an error in a change of 21% (23% among films), against a bar of 11% and 64% for predicting no change", "least_change_taken_as_resolved": "26%"}, "refractive index": {"bar": "missed, with an error in a change of 4.1% among films, against a bar of 3.5% and 19% for predicting no change", "least_change_taken_as_resolved": "7%"}, "dielectric constant κ": {"bar": "missed, with an error in a change of 37% (45% among films), against a bar of 15% and 90% for predicting no change", "least_change_taken_as_resolved": "57%"}, "Tauc gap": {"bar": "missed, with an error in a change of 23%, against a bar of 9% and 39% for predicting no change", "least_change_taken_as_resolved": "26%"}, "mean bond length": {"bar": "missed, with an error in a change of 2.7% among films, against a bar of 2% and 22% for predicting no change", "least_change_taken_as_resolved": "4%"}, "mean coordination number": {"bar": "missed, with an error in a change of 13% (15% among films), against a bar of 10% and 69% for predicting no change", "least_change_taken_as_resolved": "17%"}}}, "known_limit": "In the comparison with measurements, five of nine films with much La or Zr had a calculated κ of 1.6 to 1.8 times the measured one, though two of LaLuO₃ had a third too little. So a rise in κ that comes from adding either may not be real.", "atoms_in_the_cell": {"O": 72, "Ta": 16, "Zr": 16}, "density_g_per_cm3": 7.189, "youngs_modulus_gpa": 131.691, "mean_coordination": 6.375, "mean_bond_length_angstrom": 2.067, "formation_energy_ev_per_atom": -3.342, "bulk_modulus_gpa": 130.307, "shear_modulus_gpa": 49.45, "failures": [], "structure_from_the_learned_potential": {"cubic_cell_side_angstrom": 10.876, "positions_angstrom": {"O": [[4.63, 9.965, 8.877], [8.345, 0.644, 0.223], [0.162, 9.498, 9.979], [6.029, 7.481, 10.587], [7.193, 3.41, 4.896], [1.201, 1.506, 7.379], [7.037, 8.431, 2.393], [5.415, 1.875, 4.124], [5.752, 10.208, 0.279], [9.234, 3.441, 0.095], [4.397, 5.202, 0.32], [4.246, 0.312, 6.475], [1.929, 3.295, 5.63], [3.249, 1.479, 8.802], [10.1, 3.236, 5.999], [8.632, 9.213, 4.554], [0.7, 3.132, 3.42], [10.772, 3.712, 8.733], [7.654, 0.658, 5.373], [9.181, 10.315, 2.239], [9.205, 4.504, 3.623], [7.159, 4.019, 9.773], [5.875, 1.746, 9.555], [2.519, 3.783, 8.011], [0.615, 5.398, 5.034], [4.17, 8.034, 1.262], [2.19, 6.65, 3.372], [10.238, 6.337, 10.129], [3.531, 5.341, 4.931], [2.532, 1.079, 4.995], [3.438, 3.336, 3.347], [5.147, 4.993, 8.392], [10.137, 0.3, 6.563], [9.839, 5.547, 7.184], [7.898, 2.032, 7.854], [5.358, 4.697, 2.605], [1.812, 9.746, 7.466], [7.601, 4.579, 7.462], [7.783, 2.766, 2.154], [5.283, 2.404, 1.009], [5.342, 7.141, 3.643], [9.162, 10.218, 8.575], [4.696, 2.963, 6.573], [6.833, 10.116, 7.493], [3.02, 7.423, 9.731], [1.501, 7.522, 0.97], [5.946, 5.476, 5.874], [0.537, 8.359, 5.046], [0.581, 9.776, 1.778], [6.787, 0.3, 2.641], [2.11, 4.743, 1.791], [1.844, 4.882, 10.114], [3.108, 10.005, 10.754], [10.44, 5.18, 1.709], [6.604, 7.863, 6.266], [9.393, 1.822, 3.822], [5.584, 9.645, 4.776], [2.866, 2.494, 0.251], [8.7, 9.01, 0.162], [7.955, 6.825, 8.63], [0.279, 0.999, 9.704], [3.611, 0.278, 2.111], [3.204, 9.134, 3.666], [4.975, 7.507, 8.181], [1.813, 6.32, 7.446], [0.395, 10.834, 4.146], [8.054, 6.584, 4.393], [10.089, 7.643, 2.698], [3.321, 8.06, 6.088], [7.646, 5.986, 1.446], [10.831, 1.467, 1.265], [10.624, 8.367, 7.717]], "Ta": [[10.301, 9.399, 3.558], [6.378, 6.306, 7.501], [10.27, 10.733, 0.514], [8.242, 0.376, 7.143], [7.338, 9.982, 1.258], [3.101, 1.835, 6.79], [0.245, 10.626, 8.209], [3.951, 3.733, 1.481], [8.96, 6.158, 2.715], [4.504, 8.526, 10.145], [3.589, 7.337, 4.338], [0.924, 5.902, 0.569], [1.301, 8.078, 6.683], [6.955, 8.347, 4.403], [1.91, 4.645, 3.876], [7.441, 1.728, 3.835]], "Zr": [[5.064, 9.386, 7.012], [0.385, 1.771, 5.028], [5.641, 6.534, 1.466], [2.591, 9.319, 1.686], [5.157, 3.974, 4.614], [0.749, 4.498, 6.932], [6.16, 3.126, 8.129], [4.262, 0.88, 10.593], [8.76, 4.673, 5.634], [9.387, 8.136, 9.383], [7.342, 2.482, 0.187], [9.901, 3.056, 2.114], [4.131, 0.263, 4.025], [1.573, 2.667, 9.485], [3.293, 5.688, 8.86], [9.065, 4.769, 9.155]]}}, "structure_relaxed_by_dft": {"cubic_cell_side_angstrom": 10.835, "positions_angstrom": {"O": [[4.6, 9.967, 8.851], [8.319, 0.636, 0.229], [0.172, 9.453, 9.954], [6.024, 7.452, 10.535], [7.173, 3.397, 4.89], [1.186, 1.504, 7.345], [7.041, 8.363, 2.379], [5.397, 1.885, 4.082], [5.716, 10.153, 0.279], [9.199, 3.435, 0.083], [4.353, 5.167, 0.271], [4.232, 0.331, 6.433], [1.928, 3.304, 5.613], [3.222, 1.47, 8.767], [10.056, 3.236, 5.975], [8.619, 9.182, 4.553], [0.694, 3.13, 3.41], [10.718, 3.677, 8.691], [7.608, 0.663, 5.373], [9.148, 10.262, 2.228], [9.163, 4.486, 3.61], [7.1, 4.02, 9.749], [5.853, 1.736, 9.505], [2.52, 3.76, 7.985], [0.594, 5.397, 5.012], [4.165, 7.985, 1.253], [2.196, 6.622, 3.339], [10.203, 6.303, 10.092], [3.515, 5.341, 4.931], [2.513, 1.096, 4.972], [3.418, 3.32, 3.339], [5.127, 4.981, 8.345], [10.1, 0.295, 6.539], [9.807, 5.557, 7.166], [7.908, 2.047, 7.866], [5.322, 4.686, 2.58], [1.837, 9.706, 7.431], [7.573, 4.577, 7.445], [7.743, 2.759, 2.141], [5.257, 2.379, 1.0], [5.344, 7.112, 3.627], [9.128, 10.172, 8.556], [4.685, 2.966, 6.536], [6.803, 10.084, 7.499], [2.993, 7.388, 9.698], [1.489, 7.507, 0.963], [5.932, 5.464, 5.842], [0.558, 8.31, 5.011], [0.588, 9.749, 1.788], [6.764, 0.275, 2.638], [2.098, 4.721, 1.777], [1.791, 4.822, 10.083], [3.077, 9.951, 10.706], [10.403, 5.155, 1.718], [6.569, 7.841, 6.243], [9.36, 1.804, 3.798], [5.569, 9.623, 4.745], [2.838, 2.476, 0.26], [8.662, 8.955, 0.153], [7.918, 6.81, 8.6], [0.268, 0.981, 9.662], [3.594, 0.278, 2.087], [3.196, 9.103, 3.658], [4.97, 7.522, 8.174], [1.807, 6.288, 7.448], [0.399, 10.798, 4.136], [8.035, 6.562, 4.388], [10.062, 7.61, 2.657], [3.323, 8.029, 6.077], [7.619, 5.922, 1.41], [10.819, 1.483, 1.246], [10.589, 8.367, 7.672]], "Ta": [[10.286, 9.345, 3.552], [6.356, 6.297, 7.486], [10.244, 10.696, 0.522], [8.214, 0.383, 7.139], [7.315, 9.926, 1.247], [3.079, 1.854, 6.767], [0.26, 10.565, 8.169], [3.913, 3.7, 1.469], [8.917, 6.138, 2.696], [4.49, 8.496, 10.087], [3.593, 7.297, 4.33], [0.903, 5.884, 0.563], [1.318, 8.025, 6.663], [6.933, 8.321, 4.391], [1.896, 4.638, 3.857], [7.409, 1.718, 3.818]], "Zr": [[5.039, 9.377, 6.982], [0.379, 1.767, 5.008], [5.628, 6.495, 1.445], [2.585, 9.259, 1.679], [5.147, 3.969, 4.602], [0.735, 4.484, 6.915], [6.143, 3.115, 8.086], [4.237, 0.858, 10.539], [8.721, 4.687, 5.611], [9.355, 8.104, 9.339], [7.294, 2.47, 0.177], [9.858, 3.048, 2.106], [4.104, 0.274, 3.998], [1.543, 2.643, 9.463], [3.285, 5.623, 8.891], [9.024, 4.735, 9.134]]}}, "run_times": ["melt and quench on the learned potential PET-MAD-S 1.6 (with VASP's single points, to correct its pressure), 6 runs (104 atoms): 6,537 to 24,357 s each on 4 vCPUs (AMD EPYC).", "r²SCAN+rVV10 relaxation in VASP, 6 runs (104 atoms): 391 to 709 s each on 16 vCPUs (AMD EPYC, Intel Xeon).", "r²SCAN response to a field in VASP, 4 runs (104 atoms): 1,030 to 4,648 s each on 16 vCPUs (AMD EPYC, Intel Xeon).", "r²SCAN+rVV10 force constants in VASP, 4 runs (104 atoms): 431 to 906 s each on 16 vCPUs (AMD EPYC, Intel Xeon).", "r²SCAN+rVV10 elastic constants in VASP, 6 runs (104 atoms): 787 to 1,192 s each on 16 vCPUs (AMD EPYC, Intel Xeon).", "HSE06 levels in VASP, 4 runs (104 atoms): 177 to 337 s each on 16 vCPUs (AMD EPYC, Intel Xeon).", "r²SCAN optical spectrum in VASP, 4 runs (104 atoms): 842 to 1,253 s each on 16 vCPUs (AMD EPYC)."]}